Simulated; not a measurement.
{"series": "Capture at the levels of O_N–P_Si in β-Si₃N₄", "what_changes": "the charge", "about": "These values are gathered from the members' own records, and the series may have further members that aren't given here. A pair of members is compared in the methods that have both. The methods disagree on it if two put it in opposite orders, each by more than any stated margin, and it's otherwise too close to tell if one is within that margin. Signs are counted likewise. A percentage is null where the mean size is within the margin. Agreement between methods doesn't show that they're right.", "quantities": [{"quantity": "the level above the valence band, in eV", "methods_and_checks": ["DFT, in supercells of 120 to 224 sites, with the screened hybrid HSE06, r²SCAN with 1/ε∞ of exact exchange (DD-r²SCAN), the middle-range hybrid HISS and plain r²SCAN. Each has its own band edges and its own curves, along the line between the two charges' minima. A small v is a vacancy. HSE06's levels passed their lab check, missing 55 measured ones, mostly in Si, Ge and GaN, by 0.13 eV on average (10% of the gap), while HISS's and r²SCAN's failed it. HSE06's differences within a host missed by 0.14 eV, nearly their own mean size, its only three in oxides were about 0.4 eV too shallow, and no gate oxide or silicon nitride was checked."], "members": [{"member": "(+2/+1)", "note": "It lies on site 1 of N's 2 kinds (3 Si at a mean 1.73 Å in the crystal). +1 is never the stable charge. Its own record has further notes. In O_N–P_Si(+1), P has left its site.", "HSE06": 2.04, "DD-r²SCAN": 2.45, "HISS": 2.53, "r²SCAN": 1.31}, {"member": "(+1/0)", "note": "It lies on site 1 of N's 2 kinds (3 Si at a mean 1.73 Å in the crystal). +1 is never the stable charge. Its own record has further notes. In O_N–P_Si(+1), P has left its site. In O_N–P_Si(0), P has left its site.", "DD-r²SCAN": 2.22, "HISS": 2.14, "r²SCAN": 1.01}, {"member": "(0/-1)", "note": "It lies on site 1 of N's 2 kinds (3 Si at a mean 1.73 Å in the crystal). -1 is never the stable charge. Its own record has further notes. In O_N–P_Si(0), P has left its site. In O_N–P_Si(-1), P has left its site.", "HSE06": 4.8, "DD-r²SCAN": 5.3, "HISS": 5.37, "r²SCAN": 4.06}, {"member": "(-1/-2)", "note": "It lies on site 1 of N's 2 kinds (3 Si at a mean 1.73 Å in the crystal). -1 is never the stable charge. Its own record has further notes. In O_N–P_Si(-1), P has left its site. In O_N–P_Si(-2), P has left its site.", "HSE06": 4.24, "DD-r²SCAN": 4.88, "HISS": 4.84, "r²SCAN": 3.64}]}, {"quantity": "the mean of the two charges' relaxation energies, in eV", "methods_and_checks": ["DFT, in supercells of 120 to 224 sites, with the screened hybrid HSE06, r²SCAN with 1/ε∞ of exact exchange (DD-r²SCAN), the middle-range hybrid HISS and plain r²SCAN. Each has its own band edges and its own curves, along the line between the two charges' minima. A small v is a vacancy. These missed their lab check: 20 in HSE06, mostly in GaN, were too large by 0.17 eV on average (53% of their mean), as an offset and not a factor, though changes within a host were good to 28%."], "members": [{"member": "(+2/+1)", "note": "It lies on site 1 of N's 2 kinds (3 Si at a mean 1.73 Å in the crystal). +1 is never the stable charge. Its own record has further notes. In O_N–P_Si(+1), P has left its site.", "HSE06": 2.68, "DD-r²SCAN": 2.87, "HISS": 2.97, "r²SCAN": 2.51}, {"member": "(+1/0)", "note": "It lies on site 1 of N's 2 kinds (3 Si at a mean 1.73 Å in the crystal). +1 is never the stable charge. Its own record has further notes. In O_N–P_Si(+1), P has left its site. In O_N–P_Si(0), P has left its site.", "HSE06": 1.31, "DD-r²SCAN": 1.39, "HISS": 1.43, "r²SCAN": 1.24}, {"member": "(0/-1)", "note": "It lies on site 1 of N's 2 kinds (3 Si at a mean 1.73 Å in the crystal). -1 is never the stable charge. Its own record has further notes. In O_N–P_Si(0), P has left its site. In O_N–P_Si(-1), P has left its site. HSE06's, DD-r²SCAN's, HISS's and r²SCAN's rest on an extended curve.", "HSE06": 1.84, "DD-r²SCAN": 2.02, "HISS": 2.11, "r²SCAN": 1.77}, {"member": "(-1/-2)", "note": "It lies on site 1 of N's 2 kinds (3 Si at a mean 1.73 Å in the crystal). -1 is never the stable charge. Its own record has further notes. In O_N–P_Si(-1), P has left its site. In O_N–P_Si(-2), P has left its site.", "HSE06": 1.31, "DD-r²SCAN": 1.36, "HISS": 1.39}]}, {"quantity": "the classical barrier to capturing an electron, in eV, where the level is in the gap and the curves give one under 2.5", "methods_and_checks": ["DFT, in supercells of 120 to 224 sites, with the screened hybrid HSE06, r²SCAN with 1/ε∞ of exact exchange (DD-r²SCAN), the middle-range hybrid HISS and plain r²SCAN. Each has its own band edges and its own curves, along the line between the two charges' minima. A small v is a vacancy. These missed their lab check: half of 16 in HSE06 were 0.12 to 2.3 eV where the measured activation energy is under 0.09, so a high one doesn't show that the real capture is slow."], "members": [{"member": "(+2/+1)", "note": "It lies on site 1 of N's 2 kinds (3 Si at a mean 1.73 Å in the crystal). +1 is never the stable charge. Its own record has further notes. In O_N–P_Si(+1), P has left its site. HSE06's is not found, as the level stops moving. In HSE06 the carrier moves to other atoms on the way to the conduction band, and the curves follow it."}, {"member": "(+1/0)", "note": "It lies on site 1 of N's 2 kinds (3 Si at a mean 1.73 Å in the crystal). +1 is never the stable charge. Its own record has further notes. In O_N–P_Si(+1), P has left its site. In O_N–P_Si(0), P has left its site. HSE06's, DD-r²SCAN's, HISS's and r²SCAN's rest on an extended curve."}, {"member": "(0/-1)", "note": "It lies on site 1 of N's 2 kinds (3 Si at a mean 1.73 Å in the crystal). -1 is never the stable charge. Its own record has further notes. In O_N–P_Si(0), P has left its site. In O_N–P_Si(-1), P has left its site. HSE06's, DD-r²SCAN's, HISS's and r²SCAN's rest on an extended curve.", "DD-r²SCAN": 0.01, "HISS": 0.08}, {"member": "(-1/-2)", "note": "It lies on site 1 of N's 2 kinds (3 Si at a mean 1.73 Å in the crystal). -1 is never the stable charge. Its own record has further notes. In O_N–P_Si(-1), P has left its site. In O_N–P_Si(-2), P has left its site.", "HSE06": 0.01, "HISS": 0.05, "r²SCAN": 0.0}]}, {"quantity": "the classical barrier to capturing a hole, in eV, where the level is in the gap and the curves give one under 2.5", "methods_and_checks": ["DFT, in supercells of 120 to 224 sites, with the screened hybrid HSE06, r²SCAN with 1/ε∞ of exact exchange (DD-r²SCAN), the middle-range hybrid HISS and plain r²SCAN. Each has its own band edges and its own curves, along the line between the two charges' minima. A small v is a vacancy. These missed their lab check: half of 16 in HSE06 were 0.12 to 2.3 eV where the measured activation energy is under 0.09, so a high one doesn't show that the real capture is slow."], "members": [{"member": "(+2/+1)", "note": "It lies on site 1 of N's 2 kinds (3 Si at a mean 1.73 Å in the crystal). +1 is never the stable charge. Its own record has further notes. In O_N–P_Si(+1), P has left its site.", "HSE06": 0.09, "DD-r²SCAN": 0.0, "HISS": 0.02}, {"member": "(+1/0)", "note": "It lies on site 1 of N's 2 kinds (3 Si at a mean 1.73 Å in the crystal). +1 is never the stable charge. Its own record has further notes. In O_N–P_Si(+1), P has left its site. In O_N–P_Si(0), P has left its site. DD-r²SCAN's rests on an extended curve.", "HSE06": 0.04, "r²SCAN": 0.0}, {"member": "(0/-1)", "note": "It lies on site 1 of N's 2 kinds (3 Si at a mean 1.73 Å in the crystal). -1 is never the stable charge. Its own record has further notes. In O_N–P_Si(0), P has left its site. In O_N–P_Si(-1), P has left its site."}, {"member": "(-1/-2)", "note": "It lies on site 1 of N's 2 kinds (3 Si at a mean 1.73 Å in the crystal). -1 is never the stable charge. Its own record has further notes. In O_N–P_Si(-1), P has left its site. In O_N–P_Si(-2), P has left its site. HSE06's is not found, as too few points count. r²SCAN's rests on an extended curve."}]}]}